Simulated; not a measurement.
{"formula": "GaSnON", "space_group": "Pca2_1", "property": "phonon spectrum", "method": {"name": "harmonic phonons by finite displacements in r²SCAN+rVV10", "program": "The DFT code for the forces and phonopy 4.13 for the interpolation, with our own scripts for the force constants and sums", "known_error": "In our tests of r²SCAN on insulators without moments, the highest optical frequency at Γ, without any longitudinal shift, was typically 1.3% from the measured one (91 crystals) and the entropy at 298 K 1.2% (62), with nine in ten within about 6 and 4%, but one soft polar mode was 30% too low."}, "notes": ["The force constants are from frozen waves at 8 distinct wavevectors, on a superlattice that is at least 10 Å across.", "The LO–TO splitting is from Born charges and ε∞ found by perturbation theory with r²SCAN.", "The optical frequencies at Γ are without the shift of the longitudinal modes.", "The sums over the modes are given whether or not the crystal survives to each temperature, and leave out anharmonicity and thermal expansion.", "An instability between the calculated wavevectors could be missed, as could a weak one to a uniform strain.", "The Debye temperature is that of a Debye spectrum with the same mean frequency, and can lie far from the usual one, which rests on the sound waves.", "The dispersion's lines are in the reciprocal axes of the conventional cell, and run from Γ up to the wave that doubles the primitive cell. A point with * is interpolated, which is least sure for the lowest branches, and can make a real mode imaginary. At ζ = 0 the longitudinal modes have their shift for that direction.", "Wavevectors q are in the reciprocal axes of the conventional cell.", "The values leave out spin–orbit coupling.", "The remaining notes are on the crystal's structure and ground state.", "The gap in r²SCAN+rVV10 is typically 20 to 30% too narrow, by our tests."], "caution": "Some of these results are doubtful; see the notes after them.", "structure": {"cell": {"a": 5.531, "b": 8.757, "c": 5.156}, "sites": [["Ga", "4a", 0.0777, 0.0803, 0], ["Sn", "4a", 0.0429, 0.6787, 0.0132], ["O", "4a", 0.1057, 0.7534, 0.6279], ["N", "4a", 0.0955, 0.0962, 0.6267]], "relaxed_in": "r²SCAN+rVV10", "starting_structure": "a calculated one from the Open Quantum Materials Database"}, "values": {"has_imaginary_modes": false, "highest_frequency_cm-1": 702, "optical_frequencies_at_gamma_cm-1": [79, 83, 104, 108, 111, 132, 140, 141, 141, 147, 157, 187, 187, 203, 217, 219, 226, 230, 236, 258, 260, 266, 280, 297, 312, 419, 422, 455, 456, 505, 520, 533, 551, 568, 574, 579, 593, 606, 618, 634, 652, 665, 669, 681, 688], "highest_longitudinal_frequency_at_gamma_cm-1": 702, "frequencies_at_zone_boundary_cm-1": {"q = (0, 1/2, 0)": [15, 23, 35, 73, 79, 107, 111, 112, 130, 136, 139, 145, 145, 161, 188, 189, 204, 217, 220, 225, 234, 247, 256, 260, 269, 281, 298, 312, 420, 422, 455, 456, 507, 526, 540, 566, 571, 581, 590, 606, 606, 620, 652, 665, 669, 674, 688, 702], "q = (1/2, 0, 0)": [63, 63, 79, 79, 95, 95, 117, 117, 124, 124, 135, 135, 157, 157, 190, 190, 204, 204, 223, 223, 240, 240, 259, 259, 275, 275, 293, 293, 425, 425, 465, 465, 538, 538, 541, 541, 564, 564, 581, 581, 617, 617, 657, 657, 668, 668, 696, 696], "q = (1/2, 1/2, 0)": [66, 66, 80, 80, 101, 101, 115, 115, 121, 121, 130, 130, 158, 158, 191, 191, 205, 205, 222, 222, 246, 246, 259, 259, 275, 275, 294, 294, 425, 425, 466, 466, 531, 531, 547, 547, 562, 562, 584, 584, 617, 617, 658, 658, 668, 668, 696, 696], "q = (0, 0, 1/2)": [71, 71, 75, 75, 98, 98, 100, 100, 128, 128, 132, 132, 154, 154, 175, 175, 200, 200, 225, 225, 235, 235, 256, 256, 276, 276, 316, 316, 448, 448, 457, 457, 531, 531, 544, 544, 577, 577, 585, 585, 617, 617, 632, 632, 686, 686, 694, 694], "q = (0, 1/2, 1/2)": [72, 72, 77, 77, 100, 100, 100, 100, 126, 126, 130, 130, 154, 154, 176, 176, 200, 200, 230, 230, 234, 234, 256, 256, 276, 276, 317, 317, 451, 451, 453, 453, 528, 528, 551, 551, 579, 579, 582, 582, 620, 620, 630, 630, 686, 686, 695, 695], "q = (1/2, 1/2, 1/2)": [85, 85, 85, 85, 102, 102, 102, 102, 129, 129, 129, 129, 167, 167, 167, 167, 206, 206, 206, 206, 249, 249, 249, 249, 296, 296, 296, 296, 454, 454, 454, 454, 537, 537, 537, 537, 585, 585, 585, 585, 620, 620, 620, 620, 695, 695, 695, 695], "q = (1/2, 0, 1/2)": [85, 85, 85, 85, 102, 102, 102, 102, 128, 128, 128, 128, 167, 167, 167, 167, 206, 206, 206, 206, 248, 248, 248, 248, 297, 297, 297, 297, 454, 454, 454, 454, 540, 540, 540, 540, 586, 586, 586, 586, 619, 619, 619, 619, 694, 694, 694, 694]}, "dispersion_cm-1": {"(ζ, 0, 0)": {"ζ = 0": [0, 0, 0, 79, 83, 105, 108, 111, 132, 140, 141, 141, 147, 158, 187, 187, 204, 217, 219, 226, 230, 236, 258, 260, 273, 280, 297, 314, 419, 422, 456, 484, 505, 533, 551, 562, 568, 574, 579, 595, 618, 634, 652, 657, 665, 669, 681, 694], "ζ = 1/4*": [33, 45, 70, 83, 87, 100, 113, 115, 122, 127, 133, 139, 148, 175, 180, 182, 208, 209, 222, 235, 236, 239, 252, 259, 271, 282, 289, 306, 422, 423, 458, 476, 521, 535, 549, 553, 562, 575, 576, 588, 615, 627, 653, 658, 664, 673, 688, 697], "ζ = 1/2": [63, 63, 79, 79, 95, 95, 117, 117, 124, 124, 135, 135, 157, 157, 190, 190, 204, 204, 223, 223, 240, 240, 259, 259, 275, 275, 293, 293, 425, 425, 465, 465, 538, 538, 541, 541, 564, 564, 581, 581, 617, 617, 657, 657, 668, 668, 696, 696]}, "(0, ζ, 0)": {"ζ = 0": [0, 0, 0, 79, 83, 104, 108, 111, 132, 140, 141, 141, 147, 157, 187, 187, 203, 218, 219, 226, 234, 249, 258, 260, 266, 280, 298, 312, 419, 423, 455, 456, 505, 520, 533, 568, 572, 579, 593, 606, 608, 618, 652, 665, 669, 675, 688, 702], "ζ = 1/4*": [10, 15, 25, 76, 81, 106, 109, 112, 131, 138, 141, 144, 146, 159, 188, 188, 204, 218, 219, 225, 234, 248, 258, 259, 268, 281, 298, 312, 420, 423, 455, 456, 506, 523, 536, 567, 572, 580, 592, 606, 607, 619, 652, 665, 669, 674, 688, 702], "ζ = 1/2": [15, 23, 35, 73, 79, 107, 111, 112, 130, 136, 139, 145, 145, 161, 188, 189, 204, 217, 220, 225, 234, 247, 256, 260, 269, 281, 298, 312, 420, 422, 455, 456, 507, 526, 540, 566, 571, 581, 590, 606, 606, 620, 652, 665, 669, 674, 688, 702]}, "(0, 0, ζ)": {"ζ = 0": [0, 0, 0, 79, 83, 104, 108, 111, 132, 140, 141, 142, 147, 157, 187, 189, 203, 217, 220, 226, 230, 236, 260, 266, 267, 280, 297, 312, 422, 455, 456, 460, 520, 533, 551, 553, 568, 574, 593, 595, 606, 634, 652, 656, 665, 677, 681, 688], "ζ = 1/4*": [39, 46, 77, 84, 87, 104, 107, 107, 118, 128, 129, 134, 166, 168, 170, 186, 186, 206, 220, 225, 229, 246, 260, 261, 268, 297, 300, 310, 433, 454, 456, 459, 524, 536, 543, 549, 574, 575, 587, 592, 614, 625, 628, 648, 680, 685, 685, 692], "ζ = 1/2": [71, 71, 75, 75, 98, 98, 100, 100, 128, 128, 132, 132, 154, 154, 175, 175, 200, 200, 225, 225, 235, 235, 256, 256, 276, 276, 316, 316, 448, 448, 457, 457, 531, 531, 544, 544, 577, 577, 585, 585, 617, 617, 632, 632, 686, 686, 694, 694]}}, "density_of_states": {"bin_width_cm-1": 40, "percent_of_modes": [1, 5, 12, 10, 7, 9, 8, 6, 0, 0, 2, 6, 0, 8, 9, 6, 4, 6]}, "mean_frequency_cm-1": 342, "mean_frequency_by_element_cm-1": {"Ga": 242, "Sn": 138, "O": 407, "N": 582}, "debye_temperature_of_the_mean_frequency_K": 657, "widest_gap_cm-1": 102, "branch_groups": [{"branches": 28, "range_cm-1": [0, 317], "kinetic_energy_percent": {"Sn": 42, "Ga": 39, "O": 16}}, {"branches": 4, "range_cm-1": [419, 484], "kinetic_energy_percent": {"O": 84}}, {"branches": 16, "range_cm-1": [505, 702], "kinetic_energy_percent": {"N": 67, "O": 26}}], "zero_point_energy_meV_per_atom": 63.7, "vibrational_free_energy_meV_per_atom": {"50 K": 63, "100 K": 61, "200 K": 50, "298 K": 31, "600 K": -63, "1000 K": -243}, "vibrational_entropy_J_per_K_mol_atoms": {"50 K": 1.9, "100 K": 6.4, "200 K": 14.9, "298 K": 21.9, "600 K": 36.9, "1000 K": 49.1}, "isochoric_heat_capacity_J_per_K_mol_atoms": {"50 K": 4.0, "100 K": 9.1, "200 K": 15.6, "298 K": 19.3, "600 K": 23.2, "1000 K": 24.3}, "isochoric_specific_heat_at_298_K_J_per_g_K": 0.353, "mean_on_site_force_constant_N_per_m": {"Ga": 310, "Sn": 184, "O": 181, "N": 295}, "rms_displacement_along_one_axis_at_298_K_Å": {"Ga": 0.074, "Sn": 0.085, "O": 0.094, "N": 0.077}, "rms_displacement_along_one_axis_at_0_K_Å": {"Ga": 0.037, "Sn": 0.037, "O": 0.058, "N": 0.05}, "rms_displacement_by_axis_at_298_K_Å": {"Ga": {"a": 0.069, "b": 0.083, "c": 0.068}, "Sn": {"a": 0.087, "b": 0.082, "c": 0.086}, "O": {"a": 0.091, "b": 0.1, "c": 0.09}, "N": {"a": 0.074, "b": 0.086, "c": 0.071}}}, "ground_state": {"method": "r²SCAN+rVV10", "program": "dft", "energy_above_hull_meV_per_atom": 76, "magnetic_order": "none"}, "notes_on_the_results": {"notes": ["The zone's boundary is listed only where a wave doubles the cell. The softest mode there has 53% of its kinetic energy on Sn and 33% on Ga, and moves the atoms mostly along a.", "The displacements are rough, since they rest on long waves that slide layers, chains or molecules past one another."]}, "run_times": {"this_property": ["r²SCAN+rVV10 single point (16 atoms, 128 k-points): 39 s on 4 vCPUs (AMD EPYC).", "r²SCAN+rVV10 single point, 108 runs: from 9 s (16 atoms, 128 k-points) to 70 s (32 atoms, 64 k-points) on 16 vCPUs, summing to 46 min.", "r²SCAN DFPT permittivity and Born charges with their ground state (16 atoms, 72 k-points, further k-points of its own for the field's response): 32 s on 16 vCPUs (AMD EPYC).", "phonopy, phonon spectrum and thermal properties from given force constants (16 atoms): 3 s on 4 vCPUs (AMD EPYC).", "phonopy, phonon density of states from given force constants (16 atoms): 2 s on 4 vCPUs (AMD EPYC).", "phonopy, phonon dispersion from given force constants (16 atoms): 1 s on 4 vCPUs (AMD EPYC).", "Together these used 13 vCPU-hours."]}}